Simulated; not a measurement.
{"material": "Ta₅Si₃ on 3C-SiC(001)", "family": "contacts to silicon carbide", "design": {"semiconductor": "3C-SiC", "face": "(001)", "contact": "Ta5Si3"}, "name": "Ta₅Si₃ on 3C-SiC(001)", "semiconductor": "3C-SiC", "semiconductor_face": "(001)", "contact": "Ta5Si3", "contact_structure": "relaxed from COD 1528331", "contact_space_group": "I4/mcm", "spin": "none, so any magnetic order is left out", "terminating_element": null, "segregated_element": null, "method": "Periodic cells of alternating semiconductor and contact, each with two interfaces and its own orientation of the contact, which takes the strain. The learned potential PET-MAD chose each cell's endings and arrangement. Our DFT code then relaxed all but the semiconductor's middle in r²SCAN (PAW, 480 eV). A barrier joins r²SCAN's Fermi level to the bulk's HSE06 band edges through the electrostatic potential in that middle, with spin–orbit coupling in the valence edge. It and the interface energy are means of the cell's two interfaces. The interface energy is against the bulk semiconductor and the strained contact, whose strain energy is the learned potential's, at the chemical potentials given, which are in the middle of any range that is left free, and against the pure element for any added atoms. That with no reservoir has each cell at the potentials that favour it least, of those that the two crystals allow. A relaxation has settled once its forces are under 0.12 eV/Å and the next step promises under 0.03 eV, or once they are under 0.35 eV/Å and two steps have gained under 0.03 eV.", "check_against_measurements": {"summary": "This method failed its comparison with measurements on such contacts. Against 8 published barriers of cleanly laid or reacted contacts on bare 6H-SiC, it was 0.39 eV off (root mean square), and 0.18 eV too high on average. Seven more, on oxygen-covered 3C-SiC, were 0.71 eV too low. Over all 15, the difference between two contacts was 0.51 eV off, which is worse than the 0.41 eV of predicting none, and had the right sign in only 12 of 23 pairs that differ by 0.2 eV or more. Most compounds, and interface energies, are unchecked. The calculated gaps are 0.11 to 0.14 eV under the measured ones in Hara's thesis (Kyoto University). So these values are this method's, and aren't known to be a real contact's.", "properties": {}}, "notes": ["with one cell, the barrier is that of the arrangement found, and another search could give a different one", "every interface is clean and at 0 K; the search lets the outer 3 to 4 Å of each crystal mix, which for a reactive metal can take up most or all of the contact, as that may be only 11 Å thick", "the search is short and can miss the lowest arrangement, and the barriers have no image lowering or band bending", "the k-mesh is shifted to leave out the zone's centre, so states at a band's very edge aren't sampled; a negative barrier means that the Fermi level lies in the band, and its size is rough", "VASP supplied the band edges' small steps from the k-mesh to the true extrema, and the spin–orbit shift"], "electron_barrier_eV": 0.36, "hole_barrier_eV": 1.87, "hse06_band_gap_eV": 2.22, "interface_energy_J_per_m2": 1.79, "interface_energy_with_no_reservoir_J_per_m2": 2.21, "values_are": "means over the cells", "cells_without_a_result": 0, "barrier_standard_error_eV": 0.27, "barrier_standard_error_is": "from the 0.27 eV by which such a contact's cells usually scatter", "chemical_potentials_against_the_elements_eV": {"Si": -0.36, "C": -0.36, "Ta": -0.86}, "cells": [{"contact_face": "(001)", "contact_strains_percent": [5.5, 5.5], "area_angstrom2": 47.4, "formula": "C45Si64Ta20", "electron_barrier_eV": 0.36, "hole_barrier_eV": 1.87, "interface_energy_J_per_m2": 1.79, "k_mesh": [4, 4, 1], "largest_force_eV_per_angstrom": 0.03, "relaxation_settled": true, "thickest_mixed_layer_angstrom": 0.0, "contact_atoms": 34, "contact_atoms_over_3.6_angstrom_from_the_semiconductors": 22, "structure_from_the_learned_potential": {"lattice_angstrom": [[3.079, 6.157, 0.0], [-6.157, 3.079, 0.0], [-1.537, 1.529, 33.586]], "species": ["Ta", "Ta", "Si", "Si", "Si", "Si", "Ta", "Ta", "Ta", "Ta", "Si", "Si", "Si", "Si", "Si", "Si", "Si", "C", "C", "C", "C", "C", "Si", "Si", "Si", "Si", "Si", "C", "C", "C", "C", "C", "Si", "Si", "Si", "Si", "Si", "C", "C", "C", "C", "C", "Si", "Si", "Si", "Si", "Si", "C", "C", "C", "C", "C", "Si", "Si", "Si", "Si", "Si", "C", "C", "C", "C", "C", "Si", "Si", "Si", "Si", "Si", "C", "C", "C", "C", "C", "Si", "Si", "Si", "Si", "Si", "C", "C", "C", "C", "C", "Si", "Si", "Si", "Si", "Si", "C", "C", "C", "C", "C", "Si", "Si", "Si", "Si", "Si", "C", "C", "C", "C", "C", "Si", "Si", "Si", "Si", "Si", "Si", "Si", "Ta", "Ta", "Ta", "Ta", "Si", "Si", "Si", "Si", "Ta", "Ta", "Ta", "Ta", "Ta", "Ta", "Si", "Si", "Ta", "Ta", "Ta", "Ta"], "cartesian_positions_angstrom": [[-1.538, 6.158, -14.642], [-0.0, 1.543, -14.492], [-1.878, 3.468, -14.46], [-4.28, 2.693, -14.457], [1.146, 5.814, -14.423], [-4.22, 6.504, -14.423], [-2.63, 1.568, -12.724], [-3.524, 4.6, -12.724], [-3.06, 8.154, -12.681], [-0.019, 4.17, -12.68], [-1.535, 6.162, -12.146], [0.001, 1.539, -11.889], [1.539, 4.622, -10.47], [-1.488, 7.796, -10.411], [-1.594, 4.53, -10.409], [-1.733, 1.53, -10.275], [-4.425, 4.636, -10.276], [-1.54, 6.161, -9.329], [1.509, 6.124, -9.274], [-4.589, 6.199, -9.274], [-4.598, 3.101, -9.222], [-1.56, 3.065, -9.222], [-3.058, 6.184, -8.188], [-0.02, 6.138, -8.188], [3.061, 6.158, -8.184], [0.016, 3.085, -8.183], [-3.078, 3.083, -8.117], [-0.0, 1.542, -7.098], [-3.074, 7.706, -7.085], [-0.006, 4.615, -7.085], [-3.075, 4.641, -7.078], [-0.006, 7.68, -7.078], [1.539, 4.62, -5.994], [-1.538, 1.536, -5.993], [-4.62, 4.625, -5.992], [-1.538, 4.621, -5.985], [-1.542, 7.697, -5.984], [-4.617, 3.083, -4.902], [1.537, 3.082, -4.902], [1.541, 6.158, -4.902], [-1.54, 3.078, -4.903], [-1.54, 6.159, -4.896], [0.0, 6.157, -3.81], [-3.079, 3.079, -3.81], [-3.079, 6.157, -3.81], [0.0, 0.0, -3.81], [0.0, 3.079, -3.81], [-3.079, 1.539, -2.721], [-3.079, 4.618, -2.721], [-3.079, 7.696, -2.721], [0.0, 1.539, -2.721], [0.0, 4.618, -2.721], [1.539, 4.618, -1.633], [-1.539, 1.539, -1.633], [-1.539, 4.618, -1.633], [-1.539, 7.696, -1.633], [-4.618, 4.618, -1.633], [1.539, 6.157, -0.544], [-1.539, 3.079, -0.544], [-1.539, 6.157, -0.544], [-4.618, 3.079, -0.544], [1.539, 3.079, -0.544], [-3.079, 6.157, 0.544], [0.0, 0.0, 0.544], [0.0, 3.079, 0.544], [0.0, 6.157, 0.544], [-3.079, 3.079, 0.544], [-3.079, 7.696, 1.633], [0.0, 1.539, 1.633], [0.0, 4.618, 1.633], [-3.079, 1.539, 1.633], [-3.079, 4.618, 1.633], [-1.539, 4.618, 2.721], [-1.539, 7.696, 2.721], [-4.618, 4.618, 2.721], [1.539, 4.618, 2.721], [-1.539, 1.539, 2.721], [-1.539, 6.157, 3.81], [-4.618, 3.079, 3.81], [1.539, 3.079, 3.81], [1.539, 6.157, 3.81], [-1.539, 3.079, 3.81], [-0.001, 3.078, 4.895], [0.0, 6.155, 4.902], [-3.077, 3.075, 4.894], [-3.074, 6.157, 4.901], [-0.004, -0.004, 4.901], [-3.059, 4.611, 5.985], [-0.018, 1.541, 5.987], [0.008, 4.61, 5.992], [-3.087, 1.542, 5.993], [-3.078, 7.694, 6.007], [-4.616, 4.614, 7.027], [1.537, 4.631, 7.092], [-1.535, 7.675, 7.093], [-1.516, 4.593, 7.094], [-1.563, 1.554, 7.094], [-4.598, 6.133, 8.13], [-4.635, 3.095, 8.13], [1.502, 6.183, 8.181], [-1.5, 6.121, 8.182], [-1.54, 3.073, 8.233], [-3.063, 5.955, 9.181], [-0.014, 0.193, 9.18], [0.093, 3.017, 9.313], [-3.171, 3.14, 9.319], [0.001, 6.152, 9.375], [-3.077, 7.691, 10.793], [-1.534, 3.072, 11.051], [-0.453, 7.711, 11.586], [0.456, 4.594, 11.588], [-3.094, 5.057, 11.632], [0.019, 1.088, 11.633], [1.192, 6.544, 13.332], [-1.193, 5.755, 13.332], [-4.231, 3.411, 13.362], [1.157, 2.728, 13.363], [-3.079, 7.689, 13.396], [-1.538, 3.07, 13.546], [0.02, 1.023, 15.082], [0.512, 4.636, 15.07], [-3.093, 5.118, 15.082], [-0.508, 7.661, 15.071], [-3.08, 7.688, 16.225], [-1.541, 3.071, 16.271], [-1.502, 5.643, 17.421], [-4.108, 3.091, 17.408], [1.513, 6.657, 17.422], [1.033, 3.052, 17.41]]}, "structure_relaxed_in_r2scan": {"lattice_angstrom": [[3.079, 6.157, 0.0], [-6.157, 3.079, 0.0], [-1.539, 1.532, 33.552]], "species": ["Ta", "Ta", "Si", "Si", "Si", "Si", "Ta", "Ta", "Ta", "Ta", "Si", "Si", "Si", "Si", "Si", "Si", "Si", "C", "C", "C", "C", "C", "Si", "Si", "Si", "Si", "Si", "C", "C", "C", "C", "C", "Si", "Si", "Si", "Si", "Si", "C", "C", "C", "C", "C", "Si", "Si", "Si", "Si", "Si", "C", "C", "C", "C", "C", "Si", "Si", "Si", "Si", "Si", "C", "C", "C", "C", "C", "Si", "Si", "Si", "Si", "Si", "C", "C", "C", "C", "C", "Si", "Si", "Si", "Si", "Si", "C", "C", "C", "C", "C", "Si", "Si", "Si", "Si", "Si", "C", "C", "C", "C", "C", "Si", "Si", "Si", "Si", "Si", "C", "C", "C", "C", "C", "Si", "Si", "Si", "Si", "Si", "Si", "Si", "Ta", "Ta", "Ta", "Ta", "Si", "Si", "Si", "Si", "Ta", "Ta", "Ta", "Ta", "Ta", "Ta", "Si", "Si", "Ta", "Ta", "Ta", "Ta"], "cartesian_positions_angstrom": [[-1.538, 6.158, -14.606], [0.001, 1.54, -14.458], [-1.887, 3.456, -14.468], [-4.267, 2.705, -14.467], [1.15, 5.807, -14.385], [-4.226, 6.51, -14.385], [-2.625, 1.581, -12.739], [-3.528, 4.579, -12.738], [-3.011, 8.148, -12.675], [-0.065, 4.17, -12.674], [-1.537, 6.159, -12.15], [0.001, 1.54, -11.886], [1.539, 4.619, -10.476], [-1.558, 7.788, -10.395], [-1.526, 4.529, -10.396], [-1.737, 1.536, -10.279], [-4.42, 4.624, -10.278], [-1.54, 6.158, -9.305], [1.51, 6.13, -9.271], [-4.589, 6.186, -9.27], [-4.597, 3.096, -9.215], [-1.56, 3.063, -9.216], [-3.064, 6.176, -8.178], [-0.015, 6.14, -8.178], [3.061, 6.159, -8.18], [0.016, 3.08, -8.18], [-3.079, 3.079, -8.114], [0.0, 1.54, -7.09], [-3.075, 7.704, -7.082], [-0.004, 4.612, -7.081], [-3.074, 4.635, -7.07], [-0.005, 7.681, -7.069], [1.539, 4.619, -5.994], [-1.538, 1.536, -5.99], [-4.619, 4.622, -5.989], [-1.537, 4.619, -5.984], [-1.542, 7.696, -5.984], [-4.617, 3.081, -4.9], [1.537, 3.081, -4.901], [1.541, 6.156, -4.901], [-1.54, 3.077, -4.9], [-1.539, 6.158, -4.896], [0.0, 6.157, -3.81], [-3.079, 3.079, -3.81], [-3.079, 6.157, -3.81], [0.0, 0.0, -3.81], [0.0, 3.079, -3.81], [-3.079, 1.539, -2.721], [-3.079, 4.618, -2.721], [-3.079, 7.696, -2.721], [0.0, 1.539, -2.721], [0.0, 4.618, -2.721], [1.539, 4.618, -1.633], [-1.539, 1.539, -1.633], [-1.539, 4.618, -1.633], [-1.539, 7.696, -1.633], [-4.618, 4.618, -1.633], [1.539, 6.157, -0.544], [-1.539, 3.079, -0.544], [-1.539, 6.157, -0.544], [-4.618, 3.079, -0.544], [1.539, 3.079, -0.544], [-3.079, 6.157, 0.544], [0.0, 0.0, 0.544], [0.0, 3.079, 0.544], [0.0, 6.157, 0.544], [-3.079, 3.079, 0.544], [-3.079, 7.696, 1.633], [0.0, 1.539, 1.633], [0.0, 4.618, 1.633], [-3.079, 1.539, 1.633], [-3.079, 4.618, 1.633], [-1.539, 4.618, 2.721], [-1.539, 7.696, 2.721], [-4.618, 4.618, 2.721], [1.539, 4.618, 2.721], [-1.539, 1.539, 2.721], [-1.539, 6.157, 3.81], [-4.618, 3.079, 3.81], [1.539, 3.079, 3.81], [1.539, 6.157, 3.81], [-1.539, 3.079, 3.81], [-0.001, 3.082, 4.896], [0.0, 6.157, 4.904], [-3.077, 3.076, 4.896], [-3.076, 6.158, 4.9], [-0.003, -0.001, 4.9], [-3.063, 4.614, 5.981], [-0.016, 1.544, 5.981], [0.008, 4.615, 5.993], [-3.086, 1.543, 5.993], [-3.078, 7.696, 6.0], [-4.618, 4.617, 7.025], [1.541, 4.635, 7.091], [-1.539, 7.679, 7.092], [-1.521, 4.602, 7.088], [-1.557, 1.554, 7.089], [-4.602, 6.135, 8.126], [-4.634, 3.099, 8.128], [1.512, 6.186, 8.183], [-1.511, 6.126, 8.182], [-1.539, 3.079, 8.216], [-3.074, 5.958, 9.189], [-0.004, 0.195, 9.191], [0.09, 3.097, 9.306], [-3.168, 3.068, 9.308], [0.0, 6.156, 9.387], [-3.077, 7.692, 10.798], [-1.537, 3.073, 11.062], [-0.449, 7.758, 11.587], [0.452, 4.548, 11.586], [-3.116, 5.064, 11.649], [0.041, 1.082, 11.651], [1.189, 6.542, 13.298], [-1.186, 5.761, 13.297], [-4.241, 3.423, 13.379], [1.165, 2.724, 13.378], [-3.078, 7.691, 13.37], [-1.538, 3.072, 13.518], [0.012, 1.022, 15.08], [0.513, 4.657, 15.058], [-3.087, 5.125, 15.079], [-0.511, 7.646, 15.059], [-3.077, 7.691, 16.229], [-1.538, 3.074, 16.235], [-1.491, 5.64, 17.405], [-4.104, 3.083, 17.384], [1.496, 6.664, 17.406], [1.028, 3.064, 17.385]]}}], "notes_on_the_results": {"notes": ["the search could add or remove atoms at the chemical potentials given, as if from a reservoir, and the interface energy includes what that gained; had the two crystals been their only source, with pure elements left over, the same cells would give 2.21 J/m², or less if those elements reacted in turn"]}, "run_times": ["structure search with the learned potential PET-MAD, 2 runs (122 to 129 atoms): 751 to 978 s each on 16 vCPUs (AMD EPYC).", "r²SCAN relaxation in our DFT code (129 atoms): 62 s on 16 vCPUs (AMD EPYC).", "r²SCAN single point in our DFT code (129 atoms): 183 s on 16 vCPUs (AMD EPYC)."]}